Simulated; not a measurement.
{"formula": "Zr5CuIn3", "space_group": "P-62m", "property": "phonon-limited electrical resistivity", "method": {"name": "An attempt at harmonic phonons and their coupling to each spin's electrons by linear response in PBEsol, without spin–orbit coupling", "program": "dft", "known_error": "It leaves out magnons and disorder of the spins, and in our tests it gave 0.24 to 0.79 times the measured resistivities of seven magnets that are ordered at 300 K, and Fe's current a polarisation of 21%, against 77% measured in a film (arXiv:2412.20531)."}, "notes": ["It's in PBEsol since we don't run r²SCAN's linear response on magnets."], "caution": "The crystal's structure or ground state is in some doubt; see the notes after the results.", "structure": {"cell": {"a": 8.688, "c": 5.911}, "sites": [["Zr", "3f", 0.257, 0, 0], ["Zr", "3g", 0.7291, 0, 0.5], ["Zr", "4h", "1/3", "2/3", 0.249], ["Cu", "2e", 0, 0, 0.2776], ["In", "3f", 0.6139, 0, 0], ["In", "3g", 0.38, 0, 0.5]], "relaxed_in": "r²SCAN", "starting_structure": "a calculated one from the Materials Project"}, "values": {"resistivity_300K_microohm_cm": null}, "ground_state": {"method": "r²SCAN", "program": "dft", "energy_above_hull_meV_per_atom": 36, "magnetic_order": "antiferromagnetic"}, "notes_on_the_results": {"notes": ["No value is given. PBEsol loses its moments, so the response would be of another state than the ground state's. Either state may be the real one.", "The remaining notes are on the crystal's structure and ground state.", "The crystal's relaxation began in space group P6_3/mcm with 18 atoms in the primitive cell, and didn't keep that symmetry.", "Only some starts reach its moments, and DFT often gives such a metal moments that the real one lacks, so this one's may not be real."]}, "run_times": {"this_property": ["PBEsol single point (36 atoms, 18 k-points, spin-polarised): 1.8 min on 4 vCPUs (Intel Xeon).", "PBEsol single point, 2 runs (36 atoms, 180 k-points): 31 s and 59 s (spin-polarised) on 16 vCPUs (Intel Xeon).", "PBEsol relaxation (36 atoms, 100 k-points, 6 steps): 64 s on 16 vCPUs (Intel Xeon).", "Together these used 48 vCPU-minutes."]}}